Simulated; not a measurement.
{"formula": "AgCuAl2Te4", "space_group": "I-4", "property": "doping limits", "method": {"name": "r²SCAN+rVV10 supercells of the charged native defects, at one k-point, corrected for their size, and set against HSE06's band edges", "program": "VASP 6.6.1, with our DFT code for the band edges and the permittivity, and pydefect 0.10.1 for the correction", "known_error": "Where two crystals' limits differed by 0.75 eV or more, the one with the lower value had reached the higher measured carrier density in 26 of 26 p-type pairs, mostly against three oxides, and 36 of 47 n-type ones, and in wide gaps the limits can be too hopeful by 0.7 eV or more."}, "notes": ["The limits are from vacancies of Ag, Cu, Al and Te; interstitial Ag, Cu, Al and Te; the antisites Te on Ag, Te on Cu, Te on Al, Ag on Te, Cu on Te, Al on Te, Al on Ag, Al on Cu, Ag on Al and Cu on Al. Net charges are in brackets, with any spin. With its electrons paired, each is taken at its usual charges, or, if it has none, at growing charges of both signs, up to one that is too great for it, and beyond 4 only as far as its ions' full charges lead. Unpaired electrons are tried where one of those states has a level for them. A listed state needn't be the defect's stable one anywhere in the gap, and at a high charge may include carriers that the host traps beside it. The supercell has 48 atoms, and its images lie 11.5 Å apart. There, at one mean-value k-point, away from Γ, VASP relaxed 81 defect structures with PBEsol, and then, with r²SCAN+rVV10, each defect's best at each charge that it held. A relaxation stops, often at its first step in the second functional, once it is predicted to gain under 4 meV more in the first or 8 meV in the second, and that gain is counted. One that runs out of steps may have up to 50 meV left. The size correction (after Kumagai and Oba) uses a static permittivity of 9.7 to 9.9 by axis.", "A limit is the Fermi level at which the first of these native defects costs nothing, and says nothing of whether a dopant dissolves or is shallow.", "The remaining notes are on the crystal's structure and ground state.", "r²SCAN+rVV10 puts Cu's and Ag's filled d levels too high, so such a compound's gap is typically 0.6 to 1.1 eV too narrow, and can close.", "With spin–orbit coupling a gap in r²SCAN+rVV10 is usually too narrow, so it needn't be nearer the real one than the gap without."], "caution": "Some of these results are doubtful; see the notes after them.", "structure": {"cell": {"a": 6.16, "c": 12.05}, "sites": [["Ag", "2a", 0, 0, 0], ["Cu", "2c", 0, 0.5, 0.25], ["Al", "2b", 0, 0, 0.5], ["Al", "2d", 0, 0.5, 0.75], ["Te", "8g", 0.2372, 0.2445, 0.3692]], "relaxed_in": "r²SCAN+rVV10", "starting_structure": "a calculated one from the Open Quantum Materials Database"}, "values": {"host_band_gap_eV": 2.12, "p_type_limit_above_valence_band_eV": -0.2, "n_type_limit_below_conduction_band_eV": 1.29, "growth_for_these_limits": "the best for each doping", "are_only_lower_bounds": true}, "ground_state": {"method": "r²SCAN+rVV10", "program": "our DFT code", "energy_above_hull_meV_per_atom": 7, "magnetic_order": "none"}, "notes_on_the_results": {"notes": ["Aligned by the mean electrostatic potential, HSE06's valence-band top lies 0.43 eV below r²SCAN+rVV10's, and its conduction-band bottom 0.10 eV above r²SCAN+rVV10's, whose gap is 1.60 eV with the supercell's settings. These values leave out spin–orbit coupling, which narrows the ground state's gap by 0.14 eV. The chemical potentials are bounded by the crystal's competing phases, calculated in our DFT code with r²SCAN+rVV10 at 0 K. Any lower form of its own formula is ignored. These energies put the crystal 7 meV per atom above its competing phases of other formulas, which is within the functional's error, so it is taken as level with them, which narrows the chemical potentials' range or fixes them.", "p-type limit: −0.20 eV, counted from the valence-band top into the gap, and so inside the band. Only with the Fermi level there would Al on Ag (2+) cost nothing. By HSE06's edges that is too near the edge to tell whether p-type doping is hindered. This is with chemical potentials, counted from the elements at 0 K, of −0.14 eV for Ag, −0.14 eV for Cu, −1.45 eV for Al and 0.00 eV for Te, in equilibrium with elemental Te, solid AgAlTe₂ from the Materials Project, solid CuAlTe₂ from the Materials Project and solid CuTe from the Materials Project.", "In that growth, with the Fermi level at the valence-band top, the formation energies, in the order in which the donors would pin it, are 0.39 eV for Al on Ag (2+), 0.41 eV for Al on Cu (2+), 0.52 eV for interstitial Ag (+), 0.59 eV for interstitial Cu (+), 2.03 eV for Te on Ag (3+), 2.18 eV for Te on Cu (3+), 2.31 eV for interstitial Al (3+), 0.93 eV for Te on Al (+), 2.37 eV for the Te vacancy (2+), 2.72 eV for interstitial Al (2+, spin 1/2), 1.37 eV for Te on Cu (+), 1.38 eV for Te on Ag (+), 5.09 eV for Al on Te (3+), 1.72 eV for Al on Cu (+, spin 1/2), 1.80 eV for Al on Ag (+, spin 1/2), 2.19 eV for Ag on Te (+), 2.81 eV for Cu on Te (+) and 4.03 eV for Al on Te (+). Where a defect costs more at a greater charge, by these energies it never takes that charge with the Fermi level in the gap. Al on Ag (2+) has 4 Te at 2.66 Å, where Ag had 4 Te at 2.75 Å.", "n-type limit: 1.29 eV, counted from the conduction-band bottom into the gap. With the Fermi level there, the Cu vacancy (−) costs nothing. This is with chemical potentials, counted from the elements at 0 K, of 0.00 eV for Ag, 0.00 eV for Cu, −1.11 eV for Al and −0.24 eV for Te, in equilibrium with elemental Cu, solid AgAlTe₂ from the Materials Project, solid CuAlTe₂ from the Materials Project and solid Ag₂Te from the Materials Project.", "In that growth, with the Fermi level at the conduction-band bottom, the formation energies, in the order in which the acceptors would pin it, are −1.29 eV for the Cu vacancy (−), −1.16 eV for the Ag vacancy (−), −1.88 eV for Cu on Al (2−), −1.75 eV for Ag on Al (2−), −0.82 eV for Cu on Al (−, spin 1/2), −1.85 eV for the Al vacancy (3−), −1.06 eV for the Al vacancy (2−, spin 1/2), −0.23 eV for Ag on Al (−, spin 1/2), 1.13 eV for the Te vacancy (2−), 2.80 eV for Cu on Te (4−, spin 1/2), 2.16 eV for Cu on Te (3−), 2.16 eV for Ag on Te (3−), 1.96 eV for interstitial Te (2−), 2.12 eV for Ag on Te (2−, spin 1/2), 2.19 eV for Cu on Te (2−, spin 1/2), 3.32 eV for Al on Te (3−), 2.99 eV for Al on Te (2−, spin 1/2), 1.53 eV for the Te vacancy (−, spin 1/2), 1.84 eV for Ag on Te (−), 2.09 eV for Cu on Te (−), 2.39 eV for interstitial Te (−, spin 1/2) and 2.89 eV for Al on Te (−). Where a defect costs more at a greater charge, by these energies it never takes that charge with the Fermi level in the gap. For Ag on Te (4−) there is only a rough estimate from PBEsol, by which it would pin the Fermi level later. Around the Cu vacancy (−), its 4 nearest Te (at first 2.58 Å away) move about 0.1 Å inwards.", "The Te vacancy (+), Te on Ag (2+), Te on Cu (2+), Te on Al (3+), Te on Al (2+), Ag on Te (3+), Ag on Te (2+), Cu on Te (3+), Cu on Te (2+), Al on Te (5+), Al on Te (2+) and Al on Te (4+) are left out, since each doesn't hold that charge here, and takes electrons from the valence band or from distant atoms. Whether a defect holds a charge was tested only in PBEsol or r²SCAN, so a state that is left out might be held with the Fermi level between r²SCAN's band edge and HSE06's. The p-type limit lies beyond r²SCAN's own band edge, so such a state could pin the Fermi level sooner. Ag on Cu and Cu on Ag weren't calculated, being neutral at the ions' usual charges. But such an added ion may take another charge, so a limit may be too hopeful. A hole or an electron in a wide orbital that is made of a band's own states is taken to move with that band's edge from r²SCAN to HSE06. The formation energies above include that change, which is 0.86 eV for Al on Te (3+) and 0.43 eV for Ag on Al (−, spin 1/2)."]}, "run_times": {"this_property": ["Our DFT code, r²SCAN single point, 2 runs (8 atoms): 10 s (36 k-points) and 19 s (200 k-points) on 4 vCPUs (AMD EPYC).", "Our DFT code, r²SCAN single point with band energies, 3 runs (8 atoms): from 14 s (36 k-points, bands at 18 k-points) to 20 s (36 k-points, bands at 62 k-points) on 4 vCPUs (AMD EPYC), summing to 48 s.", "Our DFT code, HSE06 single point with band energies (8 atoms, 4×4×4 k-mesh, bands at 2 k-points): 80 s on 16 vCPUs (AMD EPYC).", "Our DFT code, r²SCAN DFPT Γ-point phonons, permittivity and Born charges with their ground state (8 atoms, 75 k-points, 6×6×6 k-mesh for the density and further k-points of its own for the field's response): 62 s on 16 vCPUs (AMD EPYC).", "pydefect, finite-size charge corrections, 122 runs: 2 to 3 s each on 4 vCPUs, summing to 4.5 min.", "Its runs, timed or not, include those on the perfect crystal, and any on an element, but not those behind its hull of competing phases."]}}